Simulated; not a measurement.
{"formula": "TmPtP", "space_group": "P-6m2", "property": "optical response and colour of a metal", "method": {"name": "r²SCAN", "program": "our DFT code", "known_error": "In our tests on 21 metals, its reflectance near 633 nm missed the measured one by 4 percentage points in the median, but by 19 to 28 in copper, TiN and AuAl₂, and in an earlier test by 38 in VN."}, "notes": ["The spectrum is that of independent particles, without local fields or spin–orbit coupling. The free electrons' damping isn't calculated, but taken as 0.1 eV. The transitions between bands are smeared by 0.1 eV, and their lifetimes, which would smooth peaks and dips, are left out.", "A reflectance is a flat surface's at normal incidence, and the colour is that of its mirror reflection in daylight. They and ε are means over polarisations. The film is free-standing and has that mean ε, and the sunlight is AM1.5G. The sphere is far smaller than the wavelength, and a value for a range is a mean over photon energy.", "The 4f electrons of Tm are held in the core, so every transition from or to them is missing.", "The lowest plasmon is taken as the first energy at which ε₁ rises through zero with an ε₂ under 2, or under 5 if that zero is sharp. The strongest peak of energy loss can lie far higher. Over 8 eV ε₁ often grazes zero, so the plasmon can be many eV wide, and another zero could have counted. Its energy hasn't been tested against measurement.", "The remaining notes are on the crystal's structure and ground state.", "Tm is calculated as trivalent, with its 4f electrons held in the core, so their moment and levels are left out. Its PAW file is pslibrary's, regenerated with an added f projector that was set by agreement with VASP.", "The ground state's values with spin–orbit coupling are our DFT code's without it, plus the changes that VASP finds in r²SCAN, since our DFT code can't add it with our PAW files that hold 4f electrons in the core."], "caution": "The crystal's structure or ground state is in some doubt; see the notes after the results.", "structure": {"cell": {"a": 4.078, "c": 3.818}, "sites": [["Tm", "1a", 0, 0, 0], ["Pt", "1d", "1/3", "2/3", 0.5], ["P", "1f", "2/3", "1/3", 0.5]], "relaxed_in": "r²SCAN", "starting_structure": "a calculated one from the Materials Project"}, "values": {"unscreened_plasma_energy_of_free_electrons_eV": 4.47, "least_unscreened_plasma_energy_over_polarisations_eV": 4.4, "polarisation_of_plasmon_and_onset": "none, as they are those of the mean ε", "lowest_plasmon_eV": 16.56, "interband_onset_eV": null, "reflectance_percent": {"450 nm": 38, "550 nm": 43, "633 nm": 46, "650 nm": 46}, "permittivity_at_633_nm": {"ε1": 3.1, "ε2": 15}, "interband_ε2": {"0.5 eV": 16, "0.75 eV": 22, "1 eV": 12, "1.25 eV": 4.2, "1.5 eV": 11, "2 eV": 14, "3 eV": 8.3, "5 eV": 9.6}, "colour_CIELAB": {"L*": 71, "a*": 2, "b*": 7, "C*": 7}, "sunlight_absorbed_by_an_opaque_piece_percent": 53, "daylight_through_a_10_nm_film_percent": 35, "width_of_hyperbolic_range_eV": 0.0, "absorption_of_a_small_sphere_in_water_um2_per_um3": {"400 to 700 nm": 17, "700 to 1350 nm": 9.4}, "mean_interband_ε2_from_800_to_2500_nm": 13}, "ground_state": {"method": "r²SCAN", "program": "our DFT code", "energy_above_hull_meV_per_atom": 0, "magnetic_order_without_4f_moments": "none"}, "notes_on_the_results": {"notes": ["The free electrons' plasma energy is 4.47 eV (4.4 across c and 4.6 along c). The mean ε₁ first rises through zero at 1.24 eV, but with an ε₂ of 5.2 that is too damped to count as a plasmon. The lowest zero that is sharp, or has little loss, is the plasmon at 16.56 eV. By axis, the lowest plasmons are: none under 8 eV (a zero at 1.25 eV is too damped) across c and 1.21 eV along c.", "Up to 8 eV, the mean ε₂ of the transitions between bands has local peaks of 22 at 0.8 eV, 16 at 1.8 eV and 11 at 5.2 eV. It is already over 1 at 0.3 eV, the lowest energy that is looked at, so no onset is given. A clear window, in which it stays under 1 just above the plasmon, is looked for only where the plasmon lies under 5 eV.", "At 633 nm, by axis, ε is 0.96 + 18i across c and 7.5 + 9.8i along c. Depending on the polarisation, it reflects 51% across c and 36% along c, a contrast of 15 points.", "Between 0.5 and 5 eV, a small sphere of it in water absorbs with its most prominent peak at 1.11 eV, where its cross-section for each volume is 26 μm² per μm³ and ε is −3.4 + 1.9i for the polarisation that absorbs most. By 5 eV that cross-section has risen further, to 34. The sphere's plasmon needs ε₁ near −3.5 and a small ε₂.", "From 5.43 eV to 6.57 eV, ε₁ is negative for one polarisation and positive for another, and that is the widest of several such stretches. But to count as hyperbolic it has to be larger in size than ε₂ in both, and no such range is 0.05 eV wide. Within that stretch it comes nearest at 6.24 eV, where ε is −1.0 + 7.8i across c and 3.4 + 5.5i along c.", "The remaining notes are on the crystal's structure and ground state.", "Only estimates put some other structures of this formula higher, so one may still be lower. They rest partly on a stored DFT result in VASP's r²SCAN, shifted by a fit to the scale of our DFT code's r²SCAN, and partly on a structure that a learned potential relaxed, and DFT didn't."]}, "run_times": {"this_property": ["Our DFT code, r²SCAN single point with independent-particle optics (3 atoms, 1,452 k-points, 27 empty bands): 4.1 min on 4 vCPUs (AMD EPYC)."]}}